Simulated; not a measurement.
{"formula": "TiCr3Al2C2", "space_group": "P3m1", "property": "magnetic moments under pressure", "method": {"name": "r²SCAN, from cells of slightly less and more volume with the shape and atoms relaxed, at 0 K", "program": "dft", "known_error": "In our tests of r²SCAN on three strongly magnetic metals, the net moment's fall with pressure was within 12% of the measured one in two of them, but three times too small in YFe₂, and in 29 crystals whose d ln m/d ln V was 1 or more, another meta-GGA found no magnetic order in half, and typically differed by a factor of two in the rest."}, "notes": ["r²SCAN can give V, Cr or Mn moments that are too large, or that the real metal lacks, and may then make it far too soft. In one test, on ten metals in which a third or more of the atoms were of those elements and had at least 1 μB, three bulk moduli were 24 to 43% below the measured ones, and the rest within 18%.", "The remaining notes are on the crystal's structure and ground state.", "r²SCAN puts the magnetic metals Cr, Fe and Co too low in energy beside many of their compounds, so one that has been made can seem unstable, most of all where that element is among its competing phases.", "r²SCAN can give a metal moments that are too large, or that the real one lacks, and can choose the wrong order."], "caution": "The crystal's structure or ground state is in some doubt; see the notes after the results.", "values": {"log_moment_slope_with_log_volume": 2.63, "hydrostatic_bulk_modulus_GPa": 153}, "structure": {"cell": {"a": 2.902, "c": 13.006}, "sites": [["Ti", "1a", 0, 0, 0], ["Cr", "1a", 0, 0, 0.3355], ["Cr", "1b", "1/3", "2/3", 0.5004], ["Cr", "1b", "1/3", "2/3", 0.8244], ["Al", "1a", 0, 0, 0.6615], ["Al", "1b", "1/3", "2/3", 0.1765], ["C", "1c", "2/3", "1/3", 0.4169], ["C", "1c", "2/3", "1/3", 0.9054]], "relaxed_in": "r²SCAN", "starting_structure": "a calculated one from the Materials Project"}, "ground_state": {"method": "r²SCAN", "program": "dft", "energy_above_hull_meV_per_atom": 96, "magnetic_order": "antiferromagnetic"}, "notes_on_the_results": {"notes": ["With 2% less and more volume (steps of 0.02 in ln V), and the shape and atoms relaxed, in the same magnetic order, the pressure changes by +3.20 and −2.91 GPa, which is a bulk modulus of 153 GPa. Each 1% of volume changes a by 0.34% and c by 0.31%.", "The integral of the spin density's size, which is 0.69 μB per atom, changes by −5.27% when squeezed and by +5.24% when stretched, so d ln m/d ln V is 2.63.", "The remaining notes are on the crystal's structure and ground state.", "In its magnetic order, a distortion strains the crystal by up to 0.6% and shifts atoms by up to 0.03 Å, which is averaged out in the structure that is given."]}, "run_times": {"this_property": ["r²SCAN relaxation in a fixed cell, 7 runs (16 atoms, 440 k-points, spin-polarised): from 42 s (2 steps) to 84 s (5 steps) on 16 vCPUs, summing to 6.9 min."]}}